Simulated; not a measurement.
{"formula": "ScRh2Sb", "space_group": "I4/mmm", "property": "Bader charges", "method": {"name": "r²SCAN, with Bader's analysis of the density", "program": "our DFT code", "known_error": "In our tests on over 100 crystals, our DFT code's and VASP's mean charges of an element differed by 0.01 e in the median, and by about 0.3 e at most, in perchlorates, where our DFT code's match a calculation with all the electrons."}, "notes": ["A Bader charge is not an oxidation state: in a salt it's usually smaller, and in an alloy it also counts how the atoms share the space.", "Our own script averages the atoms' charges, and gives any maximum of the density on a bond between two like atoms of a non-metal or metalloid to those atoms.", "Electrons between the atoms, as in an electride, count as an atom's unless the density has a maximum there.", "The values leave out spin–orbit coupling."], "structure": {"cell": {"a": 4.212, "c": 7.41}, "sites": [["Sc", "2a", 0, 0, 0], ["Rh", "4d", 0, 0.5, 0.25], ["Sb", "2b", 0, 0, 0.5]], "relaxed_in": "r²SCAN", "starting_structure": "a calculated one from the Open Quantum Materials Database"}, "values": {"mean_charges_e": {"Sc": 1.55, "Rh": -0.8, "Sb": 0.05}, "mean_basin_volumes_Å3": {"Sc": 9.8, "Rh": 18.4, "Sb": 19.1}}, "ground_state": {"method": "r²SCAN", "program": "our DFT code", "energy_above_hull_meV_per_atom": 25, "magnetic_order": "none"}, "run_times": {"this_property": ["Our DFT code, r²SCAN single point with Bader charges (4 atoms, 3,456 k-points): 18 s on 4 vCPUs (AMD EPYC)."]}}